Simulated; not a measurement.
{"formula": "CaHo2S4", "space_group": "Pnma", "property": "orbital make-up of the electronic states", "method": {"name": "r²SCAN, with Löwdin's projections of the states", "program": "our DFT code", "known_error": "In our tests on 61 crystals, our DFT code and VASP agreed within 0.05 eV on a centre and 1 point on a share nine times in ten, but another choice of orbitals often changes a share by 10 to 60% of itself, and typically moves a centre by 0.1 eV, or by 0.3 for an early metal's d and 0.7 for a metal's p."}, "notes": ["Our DFT code projects the states on free atoms' orbitals, made orthogonal by Löwdin's method, and our own script averages over energy, so counts and shares are approximate.", "A shell's centre is the mean energy of the middle 80% of its filled states, over all its element's atoms, and its marks are the means around their 10% and 90% points. Its count includes its share of the bonds, so a formally empty shell has one too.", "Energies are from the valence-band top, and states are counted down to −17 eV. A shell may have gaps between its marks, so its centre is a mean and needn't be a level. Weight in a distant band can pull a mark far out, and the centre too.", "The shares of the highest filled and the lowest empty state are means over any states that are degenerate with them. Those within 0.3 eV can differ, since a flatter band nearby can outweigh that state.", "The rest of the states lies in shells that aren't named, such as most elements' outer s, or in no orbital, as between the atoms. Most metals' empty p shells aren't projected on, so their neighbours' counts and shares take in part of that weight.", "The empty d shell of Ca is projected on for the shares, and not for the counts.", "The d shells of Ca and Ho are wide enough to take in part of the neighbours' states, so their weight in the filled states can be too high.", "The remaining notes are on the crystal's structure and ground state.", "Ho is calculated as trivalent, with its 4f electrons held in the core, so their moment and levels are left out. Its PAW file is pslibrary's, regenerated with an added f projector that was set by agreement with VASP.", "The gap in r²SCAN is typically 20 to 30% too narrow, by our tests."], "caution": "The crystal's structure or ground state is in some doubt; see the notes after the results.", "structure": {"cell": {"a": 12.915, "b": 3.877, "c": 13.076}, "sites": [["Ca", "4c", 0.1306, 0.25, 0.0823], ["Ho", "4c", 0.3537, 0.25, 0.2972], ["Ho", "4c", 0.3925, 0.25, 0.9165], ["S", "4c", 0.0295, 0.25, 0.8821], ["S", "4c", 0.243, 0.25, 0.4741], ["S", "4c", 0.2823, 0.25, 0.7375], ["S", "4c", 0.4663, 0.25, 0.1174]], "relaxed_in": "r²SCAN", "starting_structure": "a calculated one from the Materials Project"}, "values": {"filled_shells": {"Ho 5d": {"electrons_per_atom": 1.8, "centre_eV": null, "lower_mark_eV": null, "upper_mark_eV": -1.3}, "S 3p": {"electrons_per_atom": 4.9, "centre_eV": -1.93, "lower_mark_eV": -3.3, "upper_mark_eV": -0.7}}, "shares_within_0.3_eV_of_the_valence_band_top_percent": {"S 3p": 93, "Ho 5d": 3, "Ca 3d": 2, "the rest": 2}, "shares_within_0.3_eV_of_the_conduction_band_bottom_percent": {"Ho 5d": 61, "Ca 3d": 26, "S 3p": 6, "the rest": 7}, "shares_of_the_highest_filled_state_percent": {"S 3p": 96, "Ca 3d": 2, "Ho 5d": 1, "the rest": 2}, "shares_of_the_lowest_empty_state_percent": {"Ho 5d": 60, "Ca 3d": 28, "S 3p": 4, "the rest": 7}}, "ground_state": {"method": "r²SCAN", "program": "our DFT code", "energy_above_hull_meV_per_atom": 0, "magnetic_order_without_4f_moments": "none"}, "notes_on_the_results": {"notes": ["Part of Ho 5d lies far down, among the s bands, which pull its lower mark down to −11.6 eV, and can pull its centre too, which comes out at −3.44 eV, so neither is given as a value.", "The remaining notes are on the crystal's structure and ground state.", "Learned potentials relaxed some other structures of this formula and put them higher, and DFT didn't calculate them, so one may still be lower."]}, "run_times": {"this_property": ["Our DFT code, r²SCAN single point with density of states, 2 runs (28 atoms, 63 k-points, 350-point k-mesh for the density of states): 70 to 73 s each on 16 vCPUs (AMD EPYC).", "Of these, the runs added for the analysis of the shells (methods run: r²SCAN) used 19 vCPU-minutes.", "Of these, the runs added for the analysis of the band edges (methods run: r²SCAN) used 19 vCPU-minutes.", "A calculation may also rest on runs that weren't added for it."]}}